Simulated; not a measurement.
{"formula": "Hf3RhN", "space_group": "Cmcm", "property": "Bader charges", "method": {"name": "r²SCAN, with Bader's analysis of the density", "program": "our DFT code", "known_error": "In our tests on over 100 crystals, our DFT code's and VASP's mean charges of an element differed by 0.01 e in the median, and by about 0.3 e at most, in perchlorates, where our DFT code's match a calculation with all the electrons."}, "notes": ["Sites are numbered by element in the order of the structure's list, and are given only where an element's atoms differ by 0.05 e or more.", "A Bader charge is not an oxidation state: in a salt it's usually smaller, and in an alloy it also counts how the atoms share the space.", "Our own script averages the atoms' charges, and gives any maximum of the density on a bond between two like atoms of a non-metal or metalloid to those atoms.", "Electrons between the atoms, as in an electride, count as an atom's unless the density has a maximum there.", "The values leave out spin–orbit coupling."], "structure": {"cell": {"a": 3.229, "b": 11.462, "c": 8.767}, "sites": [["Hf", "4c", 0, 0.0557, 0.25], ["Hf", "8f", 0, 0.3701, 0.0594], ["Rh", "4c", 0, 0.7465, 0.25], ["N", "4a", 0, 0, 0]], "relaxed_in": "r²SCAN", "starting_structure": "a calculated one, made by putting other elements into a structure from the Materials Project or the Crystallography Open Database and relaxing it with the learned potential PET-OMat"}, "values": {"mean_charges_e": {"Hf": 1.45, "Rh": -2.35, "N": -1.99}, "charges_of_unlike_sites_e": {"Hf1": 1.23, "Hf2": 1.55}, "mean_basin_volumes_Å3": {"Hf": 14.6, "Rh": 25.3, "N": 12.1}}, "ground_state": {"method": "r²SCAN", "program": "our DFT code", "energy_above_hull_meV_per_atom": 0, "magnetic_order": "none"}, "run_times": {"this_property": ["Our DFT code, r²SCAN single point with Bader charges (10 atoms, 600 k-points): 49 s on 4 vCPUs (AMD EPYC)."]}}